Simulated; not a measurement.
{"formula": "SrPO3F", "space_group": "P2_1/c", "property": "electronic permittivity and Born charges", "method": {"name": "HSE06 perturbation theory, with the ions held, on the structure from r²SCAN", "program": "dft", "known_error": "In our tests of HSE06 on 19 crystals without moments, the electronic permittivity was typically 2% from the measured one, and at worst 35% too low."}, "notes": ["The indices and the reflectance, at normal incidence, hold well below the gap and above the vibrations, and the polarisability is by Clausius and Mossotti's relation. A single permittivity is a mean over directions, and the single index and the reflectance follow from the mean electronic permittivity. The principal indices are listed lowest first, and the birefringence is their spread.", "Tensors have x along a and y in the plane of a and b, and a Born tensor is that of the atom at its site's listed position, with a row for each direction of the field. An element's sites are numbered in the structure's order.", "The structure's stability wasn't tested in HSE06.", "The remaining notes are on the crystal's structure and ground state.", "The gap in r²SCAN is typically 20 to 30% too narrow, by our tests."], "values": {"electronic_permittivity": 2.45, "refractive_index": 1.56, "principal_refractive_indices": [1.538, 1.571, 1.585], "birefringence": 0.047, "reflectance_below_the_gap": 0.048, "electronic_polarisability_Å3_per_formula_unit": 6.36, "electronic_permittivity_tensor": [[2.5, 0, -0.03], [0, 2.47, 0], [-0.03, 0, 2.37]], "born_charges_e": [{"site": "Sr", "mean": 2.55, "tensor": [[2.55, 0.13, 0], [0.02, 2.64, -0.14], [-0.02, -0.19, 2.45]]}, {"site": "P", "mean": 3.27, "tensor": [[3.53, -0.01, -0.13], [-0.04, 3.28, 0.01], [-0.06, 0.02, 3.0]]}, {"site": "O1", "mean": -1.61, "tensor": [[-1.46, -0.42, 0.02], [-0.41, -2.02, -0.13], [-0.02, -0.15, -1.34]]}, {"site": "O2", "mean": -1.57, "tensor": [[-1.67, 0.38, 0.2], [0.38, -1.95, -0.24], [0.14, -0.21, -1.1]]}, {"site": "O3", "mean": -1.57, "tensor": [[-1.97, 0.2, 0.32], [0.2, -1.23, -0.24], [0.37, -0.21, -1.51]]}, {"site": "F", "mean": -1.07, "tensor": [[-0.98, 0.13, -0.4], [0.15, -0.72, 0.35], [-0.42, 0.33, -1.5]]}]}, "structure": {"cell": {"a": 6.707, "b": 7.118, "c": 8.724, "beta": 128.26}, "sites": [["Sr", "4e", 0.1651, 0.1376, 0.271], ["P", "4e", 0.2839, 0.6451, 0.1799], ["O", "4e", 0.1152, 0.6831, 0.6172], ["O", "4e", 0.1985, 0.0136, 0.741], ["O", "4e", 0.3529, 0.5994, 0.0494], ["F", "4e", 0.4419, 0.2042, 0.1224]], "relaxed_in": "r²SCAN", "starting_structure": "a calculated one from the Materials Cloud three-dimensional crystals database, as copied in the data set Massive Atomic Diversity"}, "ground_state": {"method": "r²SCAN", "program": "dft", "energy_above_hull_meV_per_atom": 0, "magnetic_order": "none"}, "run_times": {"this_property": ["HSE06 single point (24 atoms, 8 k-points): 17 s on 16 vCPUs (AMD EPYC).", "HSE06 DFPT permittivity and Born charges with their ground state (24 atoms, 8 k-points): 6.2 min on 16 vCPUs (AMD EPYC).", "Together these used 1.7 vCPU-hours."]}}